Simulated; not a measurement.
{"material": "I4₁md TaAs(001) on Pnma NiSi(001)", "family": "joints between two conductors", "design": {"substrate": "NiSi", "film": "TaAs", "fit": 1}, "method": "One abrupt interface between two stoichiometric slabs in vacuum, at 0 K, with the film strained to the substrate. Indices are on the axes of each space group's standard setting. Each crystal was relaxed beforehand in r²SCAN+rVV10 in VASP. The learned potential PET-MAD ranked its faces and endings, and with D3 chose the arrangement, and but for magnetic metals and some other magnets set the film's thinning and inner displacements and each slab's far face, which DFT holds as they are. On earlier builds of our DFT code (PAW, 480 eV, dipole correction), r²SCAN+rVV10 first relaxed up to 6 Å on each side of the interface, and the same atoms of each slab alone, for up to three pairs of endings. The reported pair is the one that then had the highest work of separation less the cost of its two cuts, which is the potential's less what the bare slabs gain in DFT. The (001) of TaAs is cut with its metal outermost. Wherever its bare slab's outer plane isn't yet wholly of As, the method starts that slab again with its outer bilayer slid and turned over, so that each Ta lies over an atom of As in the next bilayer, and each As over one of Ta. The film is then joined to the substrate again. PET-MAD, with D3, tries 48 placings of the two relaxed slabs as rigid bodies, and r²SCAN+rVV10 relaxes the best. That cell ends 0.28 J/m² above the first, so the first is reported. In the reported joined cell, TaAs's outer plane is still wholly of Ta. The other bare slab is the search's own, and may not be its lowest.", "check_against_measurements": {"summary": "The works were compared with published values for 30 pairs. The 6 pairs of solid elements, whose values rest on estimated surface energies, were 0.27 J/m² off (root mean square), but the 24 of a metal on a carbide, nitride or boride, mostly measured as liquid drops and then raised by 28% (the median by which the solid metals' calculated surface energies exceed their liquids' measured surface tensions), were 1.3 J/m² too high on average, and their differences hardly beat predicting none (1.15 against 1.26 J/m²). The work functions of 41 faces, nearly all of elements, were 0.31 eV off, and 0.11 eV too low on average. Works between other compounds, and the distance, are unchecked. About a fifth of the library was added after this comparison: most of its magnets, ordered alloys and semimetals, every crystal of over 24 atoms, and those with Pr, Nd or a noble gas.", "properties": {"work of separation": {"bar": "missed, with an error in a change of 1.18 J/m², against a bar of 0.45 and 1.44 for predicting no change", "least_change_taken_as_resolved": "1.45 J/m²"}, "contact potential": {"bar": "missed, with an error in a change of 0.41 eV, against a bar of 0.30 and 0.82 for predicting no change", "least_change_taken_as_resolved": "0.45 eV"}}}, "warnings": ["Nothing tests how far the two crystals would react in time, or whether this interface could be grown. Other faces, endings or oxygen contents can give very different values."], "caution": "Some of these results are doubtful; see the notes after them.", "substrate": {"formula": "NiSi", "space_group": "Pnma", "lattice_lengths_A": [5.109, 3.329, 5.567], "face": "(001)", "cells_in_the_ending": 1, "outer_planes_before_relaxing": "Si, Ni at 0.6 Å, Ni at 1.3 Å, Si at 1.9 Å", "on_the_relaxed_bare_face": "each element's outermost atom lies at a depth of 0.0 Å for Si and 0.5 Å for Ni", "bare_work_function_eV": 4.59}, "film": {"formula": "TaAs", "space_group": "I4_1md", "lattice_lengths_A": [3.437, 3.437, 11.67], "face": "(001)", "cells_in_the_ending": 1, "outer_planes_before_relaxing": "Ta, As at 1.0 Å, Ta at 2.9 Å", "on_the_relaxed_bare_face": "each element's outermost atom lies at a depth of 0.0 Å for As and 1.1 Å for Ta", "note": "The lattice lengths are the unstrained crystal's, and the bare levels the strained film's.", "bare_work_function_eV": 4.29}, "fit": "3 cells of TaAs(001) on 2 of NiSi(001), with [010] along [010], in 34.0 Å² and 64 atoms; the film is strained by −0.9% and −3.2% in the plane and +2.0% along its normal", "values": {"work_of_separation_J_per_m2": 2.14, "shortest_distance_across_A": 2.44, "contact_potential_eV": -0.3}, "standard_errors": {}, "definitions": {"work_of_separation_J_per_m2": "The energy to part the interface into two relaxed slabs, with the film still strained.", "shortest_distance_across_A": "The shortest distance between an atom of the substrate and one of the film.", "contact_potential_eV": "The film's work function less the substrate's, on the bare faces that join."}, "search": ["the learned potential PET-MAD, with D3's dispersion, relaxed 32 placings, and has a work of separation of 4.77 J/m² for this one, against its own bare slabs", "NiSi ends, before relaxing and in one cell of its face, in Si, Ni at 0.6 Å, Ni at 1.3 Å, Si at 1.9 Å", "TaAs ends, before relaxing and in one cell of its face, in Ta, As at 1.0 Å, Ta at 2.9 Å"], "other_endings": [], "bonding": "shortest distance across 2.44 Å (Ta–Ni, the film's atom first); contacts within 1.17 times their covalent radii and 0.7 Å of both atoms' shortest: Ta–Ni 14.7 per nm² at 2.44–3.09 Å, Ta–Si 17.6 per nm² at 2.56–2.93 Å", "structure": {"cell_A": [[3.329, 0.0, 0.0], [0.0, 10.218, 0.0], [0.0, 0.0, 38.4]], "symbols": "Si Ni Ni Si Si Ni Ni Si Si Ni Ni Si Si Ni Ni Si Si Ni Ni Si Si Ni Ni Si Si Ni Ni Si Si Ni Ni Si Si Ni Ni Si Si Ni Ni Si As Ta As Ta As Ta As Ta As Ta As Ta As Ta As Ta As Ta As Ta As Ta As Ta", "substrate_atoms": 40, "positions_from_the_learned_potential_A": [[2.5, 0.94, 7.06], [0.83, 2.42, 7.48], [0.83, 5.02, 8.14], [2.5, 3.46, 8.62], [0.83, 1.61, 9.64], [2.5, 0.02, 10.19], [2.5, 2.6, 10.85], [0.83, 4.19, 11.45], [2.5, 0.91, 12.36], [0.83, 2.51, 12.95], [0.83, 5.07, 13.63], [2.5, 3.47, 14.22], [0.83, 1.64, 15.15], [2.49, 0.05, 15.71], [2.49, 2.59, 16.41], [0.83, 4.2, 17.0], [2.49, 0.92, 17.94], [0.83, 2.49, 18.5], [0.83, 5.13, 19.17], [2.5, 3.65, 19.52], [2.5, 6.04, 7.06], [0.83, 7.53, 7.48], [0.83, 10.13, 8.14], [2.5, 8.57, 8.62], [0.83, 6.72, 9.64], [2.5, 5.13, 10.19], [2.5, 7.71, 10.85], [0.83, 9.3, 11.45], [2.5, 6.02, 12.36], [0.83, 7.62, 12.95], [0.83, 10.18, 13.63], [2.5, 8.58, 14.22], [0.83, 6.74, 15.14], [2.49, 5.15, 15.74], [2.49, 7.69, 16.39], [0.83, 9.28, 16.94], [2.5, 6.06, 17.96], [0.83, 7.62, 18.51], [0.83, 10.11, 19.06], [2.5, 8.6, 19.86], [0.84, 8.52, 31.34], [2.51, 6.82, 30.35], [0.84, 0.02, 28.33], [2.5, 8.53, 27.31], [2.5, 0.03, 25.37], [0.83, 8.52, 24.44], [2.5, 8.45, 22.53], [0.83, 6.9, 21.28], [0.84, 5.12, 31.34], [2.51, 3.41, 30.35], [0.84, 6.83, 28.33], [2.5, 5.12, 27.31], [2.5, 6.81, 25.38], [0.83, 5.13, 24.34], [2.5, 5.19, 22.36], [0.83, 3.45, 21.44], [0.84, 1.71, 31.34], [2.51, 0.01, 30.35], [0.84, 3.42, 28.33], [2.5, 1.72, 27.31], [2.5, 3.43, 25.35], [0.83, 1.72, 24.36], [2.5, 1.71, 22.36], [0.83, 10.14, 21.54]], "relaxed_positions_A": [[2.5, 0.94, 7.06], [0.83, 2.42, 7.48], [0.83, 5.02, 8.14], [2.5, 3.46, 8.62], [0.83, 1.61, 9.64], [2.5, 0.02, 10.19], [2.5, 2.6, 10.85], [0.83, 4.19, 11.45], [2.5, 0.91, 12.36], [0.83, 2.51, 12.95], [0.83, 5.07, 13.63], [2.5, 3.47, 14.22], [0.83, 1.64, 15.16], [2.5, 0.05, 15.72], [2.5, 2.59, 16.43], [0.83, 4.18, 17.03], [2.5, 0.91, 17.97], [0.83, 2.48, 18.55], [0.83, 5.11, 19.19], [2.5, 3.64, 19.55], [2.5, 6.04, 7.06], [0.83, 7.53, 7.48], [0.83, 10.13, 8.14], [2.5, 8.57, 8.62], [0.83, 6.72, 9.64], [2.5, 5.13, 10.19], [2.5, 7.71, 10.85], [0.83, 9.3, 11.45], [2.5, 6.02, 12.36], [0.83, 7.62, 12.95], [0.83, 10.18, 13.63], [2.5, 8.58, 14.22], [0.83, 6.73, 15.16], [2.5, 5.14, 15.74], [2.5, 7.68, 16.4], [0.83, 9.26, 16.95], [2.5, 6.05, 17.99], [0.83, 7.61, 18.49], [0.83, 10.07, 19.09], [2.5, 8.51, 19.83], [0.83, 8.58, 31.46], [2.5, 6.88, 30.48], [0.83, 0.08, 28.45], [2.5, 8.59, 27.43], [2.5, 0.09, 25.48], [0.83, 8.58, 24.52], [2.5, 8.54, 22.57], [0.83, 6.96, 21.33], [0.83, 5.18, 31.46], [2.5, 3.47, 30.48], [0.83, 6.89, 28.45], [2.5, 5.19, 27.43], [2.5, 6.87, 25.48], [0.83, 5.19, 24.42], [2.5, 5.23, 22.41], [0.83, 3.48, 21.48], [0.83, 1.77, 31.46], [2.5, 0.07, 30.48], [0.83, 3.48, 28.45], [2.5, 1.78, 27.43], [2.5, 3.49, 25.45], [0.83, 1.78, 24.46], [2.5, 1.75, 22.44], [0.83, 10.22, 21.52]], "largest_force_eV_per_A": 0.03}, "notes_on_the_results": {"warnings": ["TaAs has few states at its Fermi level, which its faces, strain or doping can therefore move, and it's calculated without spin–orbit coupling.", "Alone, the slab of TaAs has rearranged, moving an atom of Ta by 2.1 Å. Its bare levels are that slab's, and the work is measured against it.", "The new slab is one more start, and not a search of the face's reconstructions, and the second joined cell is one more placing. A lower joined cell would have a higher work, and could have another line-up and dipole. The comparison with measurements had each search's own bare slabs and joined cell, so it doesn't test a work that is found this way."]}, "run_times": ["structure search with the learned potential PET-MAD and D3 (64 atoms): 98 s on 16 vCPUs (AMD EPYC).", "r²SCAN+rVV10 relaxation of a slab in our DFT code, 3 runs (24 to 64 atoms): 56 to 359 s each on 16 vCPUs (AMD EPYC, Intel Xeon).", "r²SCAN+rVV10 single point of a slab in our DFT code, 3 runs (24 to 64 atoms): 49 to 281 s each on 16 vCPUs (AMD EPYC, Intel Xeon).", "r²SCAN+rVV10 single point of a slab in our DFT code, 3 runs (40 to 64 atoms): 93 to 678 s each on 16 vCPUs (AMD EPYC, Intel Xeon).", "r²SCAN+rVV10 single point of a slab in our DFT code, 2 runs (24 atoms): 79 to 109 s each on 8 vCPUs (AMD EPYC).", "r²SCAN+rVV10 relaxation of a slab in our DFT code (24 atoms): 67 s on 8 vCPUs (AMD EPYC).", "search of a film's placings with the learned potential PET-MAD and D3 (64 atoms): 54 s on 16 vCPUs (AMD EPYC).", "r²SCAN+rVV10 relaxation of a slab in our DFT code (64 atoms): 710 s on 16 vCPUs (Intel Xeon)."]}